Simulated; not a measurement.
{"formula": "Rh3Si4", "space_group": "Pnma", "property": "vacancy", "of": {"defect": "Si vacancy", "site": ["Si", "4c", 0.4507, 0.25, 0.9806], "charge": 0}, "method": {"name": "r²SCAN supercell, relaxed in a fixed cell", "program": "dft", "known_error": "In 25 pure metals the vacancy's energy was 0.3 eV from the measured one on average and up to 1.1 eV off; no alloy or metallic compound was checked, and of magnetic compounds only two oxides, whose O vacancies were 0.3 and 0.9 eV too high."}, "notes": ["It is in a supercell of 112 atoms that repeats every 9.3 Å.", "In the compound the chemical potential of Si is at most its element's, and wherever it is lower, the vacancy costs less by as much.", "An element's sites are numbered in the order in which the structure lists them."], "structure": {"cell": {"a": 18.81, "b": 3.622, "c": 5.828}, "sites": [["Rh", "4c", 0.0322, 0.25, 0.1884], ["Rh", "4c", 0.1763, 0.25, 0.0051], ["Rh", "4c", 0.3256, 0.25, 0.1147], ["Si", "4c", 0.1431, 0.25, 0.3881], ["Si", "4c", 0.2683, 0.25, 0.7231], ["Si", "4c", 0.4098, 0.25, 0.4296], ["Si", "4c", 0.4507, 0.25, 0.9806]], "relaxed_in": "r²SCAN", "starting_structure": "a calculated one from the Materials Project"}, "values": {"formation_energy_with_its_atom_put_in_its_element_eV": 0.93, "the_same_with_no_atom_moved_eV": 2.18, "element_as": "Si (space group Fd-3m)", "change_of_net_moment_muB": 0.0}, "ground_state": {"method": "r²SCAN", "program": "dft", "energy_above_hull_meV_per_atom": 0, "magnetic_order": "none"}, "notes_on_the_results": {"notes": ["Of the sites that DFT relaxed, the cheapest is Si4.", "Relaxing moves the nearest atoms: 4 Rh by 0.17 Å outwards on average; 5 Si by 0.20 Å inwards on average.", "A learned potential (PET-OMat) gave DFT its first guesses, and found no other low minimum by pushing the atoms around this vacancy. Also relaxed: Si1, 0.45 eV higher (its largest move is Rh's 0.12 Å). That comparison is only on the relaxation's coarser k-points. Further sites were relaxed only with that potential, which puts Si2 and Si3 higher, though it can misrank them."]}, "run_times": {"this_property": ["Choice of a supercell: 2 s on 16 vCPUs (AMD EPYC).", "The learned potential PET-OMat, relaxations of a supercell with a vacancy (111 atoms, 4 defect positions): 70 s on 16 vCPUs (AMD EPYC).", "r²SCAN relaxation in a fixed cell, 3 runs (16 k-points): from 2.0 min (111 atoms, 5 steps) to 2.5 min (112 atoms, 5 steps) on 16 vCPUs (Intel Xeon), summing to 6.5 min.", "r²SCAN single point, 7 runs (111 atoms): from 70 s (16 k-points, spin-polarised) to 7.2 min (96 k-points) on 16 vCPUs, summing to 23 min.", "r²SCAN single point, 2 runs (28 atoms): 15 s (64 k-points) and 2.1 min (384 k-points) on 4 vCPUs (Intel Xeon).", "Together these used 8.3 vCPU-hours.", "Its runs, timed or not, include those on the perfect crystal, but not any shared ones behind its element's energy."]}}